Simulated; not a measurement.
{"formula": "CuCrO2", "space_group": "P6_3/mmc", "property": "refractive index and optical absorption", "method": {"name": "r²SCAN+U by independent particles, moved to HSE06's gap, without excitons, local fields, phonons or spin–orbit coupling", "program": "dft", "known_error": "We have no test on magnets, and in our tests on 54 other crystals with direct gaps over 1.2 eV, it missed the refractive index measured below the gap by 3% on average."}, "notes": ["In a magnet one shift for all transitions is crude, and those within an ion's own shell, which colour many such crystals, are missing. Its magnetic order, with its orbitals, has less symmetry than the given structure, and so adds to any difference between polarisations. Domains, or warmth, would average that part out.", "The onsets share the error of HSE06's gap. In our tests on 44 magnetic insulators of 3d metals, HSE06 missed the measured gap, mostly an edge of absorption, by 0.7 eV on average, and was usually too wide.", "The remaining notes are on the crystal's structure and ground state.", "In our tests on oxides, the gap in r²SCAN with a U missed measured ones by 0.5 eV on average, and was about as often too wide as too narrow.", "r²SCAN+U can choose the wrong magnetic order, or give one to a crystal that really has none."], "caution": "Some of these results are doubtful; see the notes after them.", "structure": {"cell": {"a": 2.972, "c": 11.398}, "sites": [["Cu", "2c", "1/3", "2/3", 0.25], ["Cr", "2a", 0, 0, 0], ["O", "4f", "1/3", "2/3", 0.0888]], "relaxed_in": "r²SCAN+U (U = 1 eV on Cr)", "starting_structure": "a measured one from the Crystallography Open Database"}, "values": {"refractive_index_at_long_wavelengths": 2.4, "electronic_permittivity": 5.74, "refractive_index_at_589_nm": 2.53, "refractive_index_at_589_nm_by_polarisation": {"across c": 2.61, "along c": 2.36}, "birefringence_at_long_wavelengths": 0.201, "birefringence_at_589_nm": 0.257, "abbe_number": 14, "onset_of_direct_absorption_at_1_per_μm_eV": 3.73, "onset_above_band_gap_eV": 0.37, "onset_of_direct_absorption_at_10_per_μm_eV": 3.93, "direct_absorption_at_589_nm_per_μm": 0, "efficiency_of_an_ideal_solar_cell_0.5_μm_thick_by_direct_absorption_percent": 0.6}, "ground_state": {"method": "r²SCAN+U", "program": "dft", "energy_above_hull_meV_per_atom": 0, "magnetic_order": "antiferromagnetic"}, "notes_on_the_results": {"notes": ["Every transition is moved up by 1.25 eV, which makes the least direct gap 3.48 eV, as in HSE06. The band gap in HSE06 is 3.36 eV, and without phonons nothing is absorbed between the two.", "The transition across r²SCAN+U's least direct gap is forbidden or nearly so: its Kane energy 2|p|²/m is under 0.01 eV. The first transition at that point whose mean Kane energy is 1 eV or more lies 0.87 eV higher.", "The polarisations' onsets lie close together: their spread, from where one reaches 1 per μm to where all do, is 0.03 eV.", "Up to 10 eV, the mean ε₂, smoothed, has peaks of 8.4 at 4.3 eV and 5.0 at 7.8 eV.", "The order of its spins splits polarisations that the given structure makes alike, so the spread of the onsets is unsure, and the birefringence may owe something to that order.", "The remaining notes are on the crystal's structure and ground state.", "In its magnetic order, a distortion strains the crystal by up to 0.3% and shifts atoms by up to 0.02 Å, which is averaged out in the structure that is given."]}, "run_times": {"this_property": ["HSE06 single point with band energies (32 atoms, 24 k-points, bands at 5 k-points, spin-polarised): 1.9 min on 16 vCPUs (AMD EPYC).", "r²SCAN+U single point with independent-particle optics, 2 runs (32 atoms, 192 k-points, spin-polarised): 98 s (1 k-point for the optics, 83 empty bands) and 52 min (122 empty bands) on 16 vCPUs (AMD EPYC).", "Together these used 15 vCPU-hours."]}}